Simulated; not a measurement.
{"formula": "Y2ScIn3Se6", "space_group": "C2/m", "property": "Seebeck coefficient against doping and temperature", "of": {"carriers": "holes"}, "method": {"name": "Boltzmann equation at a constant relaxation time, on HSE06's bands with spin–orbit coupling, as our own script fitted them to its levels and r²SCAN's", "program": "The DFT code and BoltzTraP2 26.3.1", "known_error": "In our tests on 16 doped crystals with gaps under 1 eV in r²SCAN, it missed 66 measured coefficients by 20 μV/K in the median, and nine in ten by under 70."}, "notes": ["BoltzTraP2 interpolated the bands from 550 k-points that symmetry leaves distinct, and misses further points near the edges by about 4 meV.", "Each mass is that of one parabolic band with as many holes and the same conductivity or Seebeck coefficient. Those are of the holes alone, and count the undoped crystal's own among them.", "The values without an axis are for grains of all orientations side by side. In so low a symmetry the axes are the conductivity's principal ones, which are found anew at each doping and temperature.", "While one sign of carrier conducts, the coefficient depends on how the relaxation time changes with energy, and not on its length. The second set of values has scattering in proportion to the density of states, which in doped crystals missed measurements by more, nearly always falling short, and sometimes had the wrong sign.", "The highest power factor is sought among the dopings of 10¹⁷ to 10²¹ per cm³ that give the coefficient the carriers' own sign, and leave the Fermi level within 0.5 eV of the gap.", "Doping only moves the Fermi level in the static crystal's bands, which is crude at 10²¹ per cm³. Phonon drag and polarons are left out, and whether the crystal can be so doped or so heated isn't calculated."], "caution": "Some of these results are doubtful; see the notes after them.", "structure": {"cell": {"a": 7, "b": 12.108, "c": 7.991, "beta": 106.92}, "sites": [["Y", "4g", 0, 0.3336, 0], ["Sc", "2a", 0, 0, 0], ["In", "2d", 0, 0.5, 0.5], ["In", "4h", 0, 0.1699, 0.5], ["Se", "4i", 0.251, 0, 0.7898], ["Se", "8j", 0.2286, 0.1601, 0.2053]], "relaxed_in": "r²SCAN+rVV10", "starting_structure": "a calculated one from the Alexandria database"}, "values": {"net_doping_per_cm3": [1e+18, 1e+19, 1e+20, 1e+21], "seebeck_coefficient_microvolt_per_K": {"300 K": [312, 135, 37, null], "600 K": [403, 214, 73, null], "900 K": [436, 266, 106, null]}, "seebeck_coefficient_with_scattering_by_density_of_states_microvolt_per_K": {"300 K": [262, 96, 16, null], "600 K": [350, 163, 35, null], "900 K": [396, 209, 56, null]}, "seebeck_coefficient_by_axis_microvolt_per_K": {"best conducting": {"300 K": [312, 135, 36, null], "600 K": [402, 212, 70, null], "900 K": [447, 263, 102, null]}, "second": {"300 K": [313, 137, 39, null], "600 K": [406, 216, 76, null], "900 K": [420, 269, 111, null]}, "third": {"300 K": [313, 137, 39, null], "600 K": [406, 216, 76, null], "900 K": [423, 269, 111, null]}}, "conductivity_over_relaxation_time_1e18_per_ohm_m_s": {"300 K": [0.13, 1.3, 10, null], "600 K": [0.12, 1.2, 10, null], "900 K": [0.12, 1.1, 9.7, null]}, "conductivity_over_relaxation_time_by_axis_1e18_per_ohm_m_s": {"best conducting": {"300 K": [0.23, 2.3, 18, null], "600 K": [0.22, 2.1, 18, null], "900 K": [0.21, 2.0, 17, null]}, "second": {"300 K": [0.078, 0.76, 6.5, null], "600 K": [0.074, 0.72, 6.4, null], "900 K": [0.076, 0.69, 6.2, null]}, "third": {"300 K": [0.076, 0.74, 6.3, null], "600 K": [0.072, 0.7, 6.2, null], "900 K": [0.074, 0.67, 6.1, null]}}, "undoped_seebeck_coefficient_microvolt_per_K": {"600 K": 454, "900 K": 310}, "undoped_seebeck_coefficient_with_scattering_by_density_of_states_microvolt_per_K": {"600 K": 779, "900 K": 513}, "undoped_seebeck_coefficient_by_axis_microvolt_per_K": {"best conducting": {"600 K": 718, "900 K": 490}, "second": {"600 K": 144, "900 K": 109}, "third": {"600 K": 207, "900 K": 130}}, "undoped_conductivity_over_relaxation_time_1e18_per_ohm_m_s": {"600 K": 0.0009, "900 K": 0.035}, "undoped_conductivity_over_relaxation_time_by_axis_1e18_per_ohm_m_s": {"best conducting": {"600 K": 0.0014, "900 K": 0.054}, "second": {"600 K": 0.00068, "900 K": 0.026}, "third": {"600 K": 0.00063, "900 K": 0.025}}, "undoped_carriers_of_each_sign_per_cm3": {"600 K": 6000000000000000.0, "900 K": 2.5e+17}, "fermi_level_below_the_valence_band_top_eV": {"300 K": [-0.03, 0.06, 0.28, null], "600 K": [-0.11, 0.02, 0.27, null], "900 K": [-0.22, -0.03, 0.25, null]}, "conductivity_mass_in_electron_masses": {"300 K": [0.22, 0.23, 0.27, null], "600 K": [0.23, 0.24, 0.28, null], "900 K": [0.25, 0.25, 0.29, null]}, "seebeck_mass_in_electron_masses": {"300 K": [0.24, 0.25, 0.27, null], "600 K": [0.25, 0.25, 0.27, null], "900 K": [0.26, 0.26, 0.28, null]}, "highest_power_factor_over_relaxation_time_1e10_W_per_m_K2_s": {"300 K": 2.3, "600 K": 6.2, "900 K": 11}, "doping_at_that_power_factor_per_cm3": {"300 K": 1e+19, "600 K": 3e+19, "900 K": 6e+19}, "seebeck_coefficient_at_that_power_factor_microvolt_per_K": {"300 K": 135, "600 K": 134, "900 K": 134}, "gap_of_these_bands_eV": 0.95}, "ground_state": {"method": "r²SCAN+rVV10", "program": "dft", "energy_above_hull_meV_per_atom": 39, "magnetic_order": "none"}, "notes_on_the_results": {"notes": ["The bands are r²SCAN's, corrected by a fit to HSE06's own levels at 62 k-points. Near the edges the fit misses a point that is left out of it by about 27 meV, on average.", "The bands have a gap of 0.95 eV, against a gap of 0.65 eV in r²SCAN with spin–orbit coupling. HSE06 was made self-consistent on a thin k-mesh, which can widen a narrow gap by about 0.05 eV.", "Within 0.3 eV of their top, the valence bands have maxima at the zone-boundary point k = (0, 0, 0.5) (one valley). Here k is in the reciprocal axes of the conventional cell. Near the conduction band's bottom the fit misses one of HSE06's own levels by 54 meV. Valleys with a barrier of under 15 meV between them count as one.", "The undoped crystal's own electrons and holes change the coefficient by 10 μV/K or more up to 10¹⁸ per cm³ at 900 K, and the second set's often at heavier doping and lower temperature too. Those values hang on the gap, and on giving electrons and holes the same relaxation time.", "The undoped values hang on the gap, and the coefficient above all on the assumption that electrons and holes have the same relaxation time. At 600 K they hold only for a perfect crystal, since a real one's defects can outnumber so few carriers. At 600 K the coefficient can be tens of μV/K off, since the sums count no state over 18 kT from the Fermi level. At 300 K the gap is too wide for the sums to give them.", "A null Seebeck coefficient at one doping is where the Fermi level would lie over 0.5 eV beyond the gap, which wasn't calculated.", "The remaining notes are on the crystal's structure and ground state.", "At its size, the gap in r²SCAN+rVV10 is typically 20 to 40% too narrow, by our tests, and can be under half the real one."]}, "run_times": {"this_property": ["r²SCAN single point, 2 runs (12 atoms): 11 s (30 k-points) and 22 s (108 k-points) on 4 vCPUs (AMD EPYC).", "r²SCAN single point with band energies, 2 runs (12 atoms, 84 k-points): 9 s (bands at 53 k-points) and 19 s (bands at 136 k-points) on 16 vCPUs (AMD EPYC).", "r²SCAN+SOC single point with band energies, 14 runs (12 atoms, 63 k-points): from 18 s (bands at 8 k-points) to 88 s (bands at 66 k-points) on 16 vCPUs (Intel Xeon), summing to 13 min.", "Gaussian-process model of a hybrid's correction to the bands, 5 runs: 3 to 5 s each on 4 vCPUs (Intel Xeon), summing to 20 s.", "HSE06+SOC single point with band energies, 8 runs (12 atoms, 18 k-points, light settings): from 99 s to 3.3 min (both of those: bands at 6 k-points) on 32 vCPUs (Intel Xeon), summing to 20 min.", "BoltzTraP2, band interpolation and Boltzmann transport (12 atoms, 8 bands, 550 irreducible k-points): 14 s on 4 vCPUs (Intel Xeon).", "BoltzTraP2, band interpolation and search for valleys (12 atoms, 8 bands, 550 irreducible k-points): 12 s on 4 vCPUs (Intel Xeon).", "Together these used 14 vCPU-hours."]}}